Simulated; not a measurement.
{"formula": "InVO4", "space_group": "Cmcm", "property": "the elastic constants, and the bulk, shear and Young's moduli", "method": {"name": "small strains, starting from the crystal as relaxed in SCAN", "program": "VASP 6.6.1", "run_in": "SCAN", "as_run": ["VASP strained the relaxed crystal, in SCAN."], "by_quantity": ["bulk modulus: SCAN, Hill's mean"], "in_general": "The cell is strained slightly along each independent direction, its atoms are relaxed, and the elastic constants are read from the stresses, in the ground state's own method and magnetic order. The moduli are Hill's means for a dense polycrystal at 0 K. They say how a perfect crystal gives at first, and nothing of when it yields or breaks. Our DFT code, VASP or ABINIT gives the forces and stresses, and our own scripts fit the constants to them. Outside our DFT code they also relax the atoms, and they correct VASP's stress for its cutoff."}, "notes": ["VASP strained the relaxed crystal, in SCAN."], "structure": {"cell": {"a": 5.734, "b": 8.494, "c": 6.628}, "sites": [["In", "4a", 0, 0, 0], ["V", "4c", 0, 0.3603, 0.25], ["O", "8f", 0, 0.2485, 0.0451], ["O", "8g", 0.2433, 0.9759, 0.25]], "relaxed_in": "SCAN", "starting_structure": "a measured one from the Crystallography Open Database"}, "values": {"bulk_modulus_in_GPa": 89, "shear_modulus_in_GPa": 45, "Young's_modulus_in_GPa": 116}, "notes_on_the_results": {"notes": ["Elastic constants in GPa (atoms relaxed under strains of about 1%, x along a and y in the plane of a and b): C₁₁ = 218, C₁₂ = 72.2, C₁₃ = 78.9, C₂₂ = 104, C₂₃ = 42.9, C₃₃ = 155, C₄₄ = 48.7, C₅₅ = 53.4, C₆₆ = 36.7.", "A polycrystal, by Hill's mean: bulk modulus 89.0 GPa, shear modulus 45.3 GPa, Young's modulus 116 GPa, Poisson's ratio 0.28."]}, "run_times": {"this_calculation": ["The learned potential PET-OMat, finite-difference Hessian to precondition DFT's relaxation, 7 runs (12 atoms): 13 to 15 s each on 4 vCPUs (AMD EPYC), summing to 95 s.", "VASP, SCAN relaxation in a fixed cell for the elastic constants, 7 runs (12 atoms, 128 k-points): from 8.5 min (4 steps) to 19 min (6 steps) on 16 vCPUs (AMD EPYC), summing to 85 min.", "Together these used 23 vCPU-hours."]}}